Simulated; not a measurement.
{"formula": "CuAlTe2", "space_group": "I-42d", "property": "point defect", "of": {"defect": "Si on Al's site"}, "method": {"name": "r²SCAN+rVV10 supercell at one k-point, searched from several starting structures in PBEsol, corrected for its size, and set against HSE06's band edges", "program": "VASP 6.6.1, with our DFT code for the band edges and the permittivity, and pydefect 0.10.1 for the correction", "known_error": "Twenty donors' levels were 0.15 eV from measured ones on average, but the seven deeper than 0.1 eV were 0.4 off and the worst 1.4; formation energies were 0.5 eV off for Schottky and Frenkel pairs, nearly all in halides, and a like calculation of neutral oxygen vacancies was 0.8 eV off."}, "notes": ["Charges from +1 to −3 were calculated, in a supercell of 48 atoms whose images lie 11.2 Å apart. There, at one mean-value k-point, away from Γ, VASP relaxed 18 defect structures with PBEsol, and then, with r²SCAN+rVV10, the best at each charge that the defect held. A relaxation stops, often at its first step in the second functional, once it is predicted to gain under 4 meV more in the first or 8 meV in the second, and that gain is counted. One that runs out of steps may have up to 50 meV left. The size correction (after Kumagai and Oba) uses a static permittivity of 9.9 to 10.3 by axis.", "The remaining notes are on the crystal's structure and ground state.", "r²SCAN+rVV10 puts Cu's and Ag's filled d levels too high, so such a compound's gap is typically 0.6 to 1.1 eV too narrow, and can close.", "With spin–orbit coupling a gap in r²SCAN+rVV10 is usually too narrow, so it needn't be nearer the real one than the gap without."], "values": {"host_band_gap_eV": 2.26, "stable_charges": [1, 0, -1], "transition_levels": [{"charges": "+1/0", "above_valence_band_eV": 1.23, "below_conduction_band_eV": 1.03}, {"charges": "0/-1", "above_valence_band_eV": 1.26, "below_conduction_band_eV": 1.0}], "formation_energy_with_fermi_level_at_valence_band_top_eV": {"+1": -0.04, "0": 1.19, "-1": 2.45, "-2": 4.8, "-3": 7.32}, "formation_energy_with_fermi_level_in_mid_gap_eV": 1.09, "growth_for_these_energies": {"favours_the_defect": "most", "chemical_potentials_from_elements_at_0_K_eV": {"Si": -0.02, "Al": -1.2}, "in_equilibrium_with": ["solid Cu₄Si from our own calculations", "solid Si₂Te₃ from our own calculations", "solid Cu₃SiTe₄ from Alexandria"]}, "unpaired_electrons": {"+1": 0, "0": 1, "-1": 0}, "capture_of_a_carrier": {"charge_before": 0, "captures": "hole", "zero_phonon_line_eV": 1.23, "relaxation_energy_eV": 0.2, "mean_phonon_energy_meV": 21, "huang_rhys_factor": 9.5, "classical_barrier_to_nonradiative_capture_eV": 1.36, "emission_peak_if_radiative_eV": 1.03, "emission_width_at_300_K_eV": 0.24}}, "structure": {"cell": {"a": 6.014, "c": 11.955}, "sites": [["Cu", "4a", 0, 0, 0], ["Al", "4b", 0, 0, 0.5], ["Te", "8d", 0.2408, 0.25, 0.125]], "relaxed_in": "r²SCAN+rVV10", "starting_structure": "a calculated one from the Materials Project"}, "ground_state": {"method": "r²SCAN+rVV10", "program": "our DFT code", "energy_above_hull_meV_per_atom": 0, "magnetic_order": "none"}, "notes_on_the_results": {"notes": ["Aligned by the mean electrostatic potential, HSE06's valence-band top lies 0.48 eV below r²SCAN+rVV10's, and its conduction-band bottom 0.07 eV above r²SCAN+rVV10's, whose gap is 1.71 eV with the supercell's settings. These values leave out spin–orbit coupling, which narrows the ground state's gap by 0.16 eV. Unless it is said below, a deep level stays put while those edges move, so its depth changes by that edge's shift.", "At a charge of +1, it has 4 Te at 2.58 Å, where Al had 4 Te at 2.63 Å. At a charge of 0, with one unpaired electron and 75% of the atoms' spin on one Si and four Te, it has 4 Te at 2.67 Å, where Al had 4 Te at 2.63 Å. At a charge of −1, it has 2 Cu at 2.65 Å, 3 Te at 2.70 to 2.78 Å and 1 Al at 3.01 Å, where Al had 4 Te at 2.63 Å, and lies 2.0 Å off the site.", "At a charge of −3 it or the atoms near it can rearrange, but the best such structure that was found misses being stable by 0.35 eV where it comes nearest: it has 1 Al at 2.51 Å and 3 Te at 2.77 to 2.82 Å, where Al had 4 Te at 2.63 Å, and lies 1.0 Å off the site, and one Al atom has moved 0.8 Å towards the defect's site.", "At a charge of 0 the defect can capture a hole from the valence-band top, which frees 1.23 eV. The atoms then move, by 2.8 amu^½ Å in mass-weighted distance, and give 0.20 eV to phonons, so the emission peaks at 1.03 eV. Of that relaxation, 0.03 eV is the correction for the cell's size, mostly for the ions' polarisation beyond it. The motion and its forces are only those within the cell. By the forces that set off that motion, the phonons' mean energy is 21 meV, and so the Huang–Rhys factor is 9.5. That makes the band 0.15 eV wide at half its height in the cold, and 0.24 eV at 300 K. The two states' parabolas cross 1.4 eV up, which is the classical barrier to capture without light. Any error in HSE06's gap passes into these energies. Stiff modes rule the phonons' mean energy, so the Huang–Rhys factor is a lower bound. In our tests in GaN, this method's emission peaks were 0.15 to 0.9 eV too low.", "With the Fermi level less than 0.04 eV above the valence-band top its energy is below zero, so it would form until it had pushed the Fermi level back.", "The charge 0 is stable by only 0.02 eV, which is within this method's error, so it may not be stable at all. At a charge of −1 it has moved so far that it is really an interstitial beside a vacancy. Only the nearest neighbours are listed, so longer bonds may be left out."]}, "run_times": {"this_property": ["Our DFT code, r²SCAN single point, 2 runs (8 atoms): 8 s (75 k-points) and 12 s (200 k-points) on 4 vCPUs (AMD EPYC).", "Our DFT code, r²SCAN single point with band energies, 3 runs (8 atoms): from 6 s (5×5×5 k-mesh, bands at 4 k-points) to 10 s (75 k-points, bands at 49 k-points) on 4 vCPUs (AMD EPYC), summing to 23 s.", "Our DFT code, HSE06 single point with band energies (8 atoms, 75 k-points, bands at 4 k-points): 73 s on 16 vCPUs (AMD EPYC).", "Our DFT code, r²SCAN DFPT Γ-point phonons, permittivity and Born charges with their ground state (8 atoms, 75 k-points, 7×7×7 k-mesh for the density and further k-points of its own for the field's response): 46 s on 16 vCPUs (AMD EPYC).", "pydefect, finite-size charge corrections, 21 runs: 2 to 3 s each on 4 vCPUs, summing to 52 s.", "Its runs, timed or not, include those on the perfect crystal, and any on an element, but not those behind its hull of competing phases."]}}